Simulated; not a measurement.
{"formula": "Pd5GaBi", "space_group": "P4/mmm", "property": "electric field gradients and quadrupole couplings", "method": {"name": "r²SCAN", "program": "our DFT code", "known_error": "In our tests on 74 crystals, 83 quadrupole couplings of various elements lay typically 10% from the measured ones, and within 25% four times in five, though small ones can be far off."}, "notes": ["The gradients are for atoms at rest. Vzz is the tensor's principal value of largest size. A coupling is the size of eQVzz/h, for the isotope's tabulated quadrupole moment Q (Stone, IAEA, INDC(NDS)-0833, 2021, and for Bi arXiv:2503.19488). A site's number counts its element's sites in the structure's order. The gradients are calculated with harder PAW data than usual, which can change the gradients at elements other than Bi by about a tenth.", "Spin–orbit coupling is left out, which can move the gradients at and beside Bi. In our tests it moved some heavy elements' by next to nothing, and Bi's in Bi₂Se₃ by over half."], "caution": "Some of these results are doubtful; see the notes after them.", "structure": {"cell": {"a": 3.983, "c": 7.561}, "sites": [["Pd", "1a", 0, 0, 0], ["Pd", "4i", 0, 0.5, 0.2446], ["Ga", "1c", 0.5, 0.5, 0], ["Bi", "1b", 0, 0, 0.5]], "relaxed_in": "r²SCAN", "starting_structure": "a guess, made by putting other elements into another crystal's structure, and relaxing or resizing it with learned potentials"}, "values": {"sites": {"Pd1": {"Vzz_1e21_V_per_m2": -5.47, "asymmetry": 0.0, "isotope": "105Pd", "quadrupole_coupling_size_MHz": 87.3, "highest_NQR_line_MHz": 26.2}, "Pd2": {"Vzz_1e21_V_per_m2": 5.54, "asymmetry": 0.43, "isotope": "105Pd", "quadrupole_coupling_size_MHz": 88.4, "highest_NQR_line_MHz": 25.6}, "Ga": {"Vzz_1e21_V_per_m2": -1.21, "asymmetry": 0.0, "isotope": "69Ga", "quadrupole_coupling_size_MHz": 5.02, "highest_NQR_line_MHz": 2.51}, "Bi": {"Vzz_1e21_V_per_m2": -26.8, "asymmetry": 0.0, "Vzz_axis": "along c", "isotope": "209Bi", "quadrupole_coupling_size_MHz": 274, "highest_NQR_line_MHz": 45.6}}}, "ground_state": {"method": "r²SCAN", "program": "our DFT code", "energy_above_hull_meV_per_atom": 33, "magnetic_order": "none"}, "notes_on_the_results": {"notes": ["By Löwdin's projections, Bi's p orbital along the axis of Vzz holds 1.16 electrons, and the two across it 1.04 each on average. These counts move charge from anions to cations, so they compare only between sites with like neighbours, and to about 0.03 electron. In our tests an imbalance of under 0.2 electron followed the gradient poorly.", "The gradient at Pd1 and Pd2 is what is left of large parts that cancel. In our repeats of gradients over 0.3 × 10²¹ V/m² that passed our other checks, our DFT code's and VASP's sizes differed by over a quarter at 3 of 36 sites of Pd and 12 of 55 of Pt.", "At Pd1, Pd2 and Ga, a coarser mesh of k-points may change the gradient by up to a quarter, or by 0.04 × 10²¹ V/m² where it is small."]}, "run_times": {"this_property": ["Our DFT code, r²SCAN single point with electric field gradients (7 atoms, 3,388 k-points, 800 eV cutoff): 30 s on 16 vCPUs (AMD EPYC).", "Our DFT code, r²SCAN single point with electric field gradients (7 atoms, 1,536 k-points, 800 eV cutoff): 50 s on 4 vCPUs (AMD EPYC).", "Our DFT code, r²SCAN single point (7 atoms, 810 k-points): 18 s on 4 vCPUs (AMD EPYC).", "Together these used 13 vCPU-minutes."]}}